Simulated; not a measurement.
{"formula": "Ga3AsTe2Se", "space_group": "Cm", "property": "a calculation that gave no result", "of": {"calculation": "a switching path"}, "method": {"name": "a switching path, for the crystal as relaxed in r²SCAN+rVV10", "program": "The DFT code for the ground state"}, "notes": ["The remaining notes are on the crystal's structure and ground state.", "Without spin–orbit coupling, a narrow gap in r²SCAN+rVV10 of a compound of Sb, Te, Hg or Tl can be too wide as well as too narrow."], "structure": {"cell": {"a": 13.361, "b": 4.065, "c": 7.073, "beta": 99.12}, "sites": [["Ga", "2a", 0, 0, 0], ["Ga", "2a", 0.2358, 0, 0.7912], ["Ga", "2a", 0.4863, 0, 0.527], ["As", "2a", 0.4242, 0, 0.8335], ["Te", "2a", 0.6836, 0, 0.5537], ["Te", "2a", 0.9103, 0, 0.3132], ["Se", "2a", 0.1775, 0, 0.0867]], "relaxed_in": "r²SCAN+rVV10", "starting_structure": "a calculated one, made by putting other elements into a structure from the Materials Project or the Crystallography Open Database and relaxing it with the learned potential PET-OMat"}, "ground_state": {"method": "r²SCAN+rVV10", "program": "dft", "energy_above_hull_meV_per_atom": 17, "magnetic_order": "none"}, "notes_on_the_results": {"notes": ["The polarisation would be the change from a reference, a non-polar structure halfway to the reversed crystal, and each one that DFT was given couldn't be relaxed, or changed too far as it relaxed. The search found only far references, which take a large shear, or a shift of over 1.2 Å for some atom or 0.56 Å as a root mean square. A real crystal may well not switch by so long a route. Of three far references that were found, DFT was given only the nearest two."]}, "run_times": {"this_calculation": ["The learned potential PET-OMat, screening of polarisation-switching paths (7 atoms, 3 paths): 17 s on 4 vCPUs (Intel Xeon).", "r²SCAN+rVV10 relaxation, 6 runs (7 atoms): from 21 s (252 k-points, 7 steps) to 39 s (576 k-points, 5 steps) on 16 vCPUs, summing to 3.1 min.", "r²SCAN+rVV10 single point, 2 runs (7 atoms, 576 k-points): 17 to 26 s each on 16 vCPUs (AMD EPYC).", "Together these used 62 vCPU-minutes."]}}